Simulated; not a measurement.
{"formula": "Rb2CdZnP2", "space_group": "P-6m2", "property": "effective masses", "method": {"name": "r²SCAN+rVV10 without spin–orbit coupling or phonons, as the bare bands' conductivity masses, averaged over each edge's carriers at 300 K", "program": "The DFT code and BoltzTraP2 26.3.1"}, "notes": ["A carrier's mass is the harmonic mean over directions.", "The distance to the next band is the least at one k-point, among the states within 0.1 eV of the edge.", "Spin–orbit coupling splits a degenerate valence top, and can make the holes' density-of-states mass lighter.", "Values are capped at 50 mₑ. A heavier mass is only rough, and the interpolation's noise can make it far too light."], "caution": "Some of these results are doubtful; see the notes after them.", "values": {"electron_mass_mₑ": 0.12, "electron_masses_by_direction_mₑ": {"in the ab plane": 0.091, "along c": 0.41}, "electron_density_of_states_mass_mₑ": 0.14, "effective_density_of_conduction_states_at_300_K_per_cm3": 1.3e+18, "conduction_bottom_at": "Γ", "distance_to_the_next_conduction_band_eV": 0.76, "hole_mass_mₑ": 0.42, "hole_masses_by_direction_mₑ": {"in the ab plane": 0.28, "along c": "over 50"}, "hole_density_of_states_mass_mₑ": 1.6, "effective_density_of_valence_states_at_300_K_per_cm3": 4.9e+19, "valence_top_at": "Γ", "distance_to_the_next_valence_band_eV": 0.0}, "structure": {"cell": {"a": 4.254, "c": 10.621}, "sites": [["Rb", "2g", 0, 0, 0.2523], ["Cd", "1c", "1/3", "2/3", 0], ["Zn", "1f", "2/3", "1/3", 0.5], ["P", "1d", "1/3", "2/3", 0.5], ["P", "1e", "2/3", "1/3", 0]], "relaxed_in": "r²SCAN+rVV10", "starting_structure": "a calculated one from the Open Quantum Materials Database"}, "ground_state": {"method": "r²SCAN+rVV10", "program": "dft", "energy_above_hull_meV_per_atom": 41, "magnetic_order": "none"}, "notes_on_the_results": {"notes": ["Holes, whose edge lies at Γ: 0.28 mₑ in the ab plane and 390 along c, with a harmonic mean of 0.42. Their density-of-states mass, with all bands and valleys, is 1.56 mₑ. Two bands meet at the edge, to within 5 meV.", "The gap of these bands, 0.50 eV, is well under HSE06's with spin–orbit coupling, 0.89, so a light band's mass is probably too light.", "The remaining notes are on the crystal's structure and ground state.", "In r²SCAN+rVV10, a gap as narrow as this crystal's is often half the real one, or less."], "on_the_method": {"known_error": "These bands' gap is far from HSE06's, which our tests don't cover, and a light band's mass can then be off by a factor of two or more."}}, "run_times": {"this_property": ["r²SCAN+rVV10 single point with band energies, 4 runs (6 atoms, 192 k-points): from 15 s (bands at 42 k-points) to 23 s (bands at 65 k-points) on 4 vCPUs (Intel Xeon), summing to 81 s.", "r²SCAN+rVV10 single point with band energies, 2 runs (6 atoms, 192 k-points, bands at 320 k-points): 11 to 14 s each on 16 vCPUs (Intel Xeon).", "BoltzTraP2, band interpolation and Boltzmann transport (6 atoms, 3 bands, 267 irreducible k-points): 20 s on 4 vCPUs (AMD EPYC).", "Together these used 13 vCPU-minutes."]}}